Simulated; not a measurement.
{"formula": "SrIn2Bi2", "space_group": "P6_3/mmc", "property": "relaxed structure and formation energy", "method": {"name": "r²SCAN+rVV10", "program": "our DFT code"}, "notes": ["A learned potential took the relaxation's first steps, and DFT finished it. No distortion of lower symmetry was looked for, except any that an order of spins or orbitals brings, so the crystal may be unstable against one.", "The values with spin–orbit coupling rest on a further run, with no atom moved. All the others leave it out. In our tests on six compounds, our DFT code and VASP differed by 0.01 eV per atom on average in the coupling's effect on the formation energy.", "The hull is built from a list of measured and predicted phases of these elements, in the same method. Most of those were relaxed by a learned potential and then loosely by DFT, which in a few left the potential's cell as it was.", "Without spin–orbit coupling, which lowers free atoms of Tl, Pb, Bi and Po, the cohesive energy is too high.", "The formation energy is relative to fcc Sr (ferromagnetic in r²SCAN+rVV10, unlike the real metal; the moments lower that metal by about 8 meV per Sr atom), fcc In and rhombohedral Bi.", "Our list of phases has no other structure of this formula, so none was compared."], "caution": "Some of these results are doubtful; see the notes after them.", "values": {"formation_energy_eV_per_atom": -0.475, "energy_above_hull_meV_per_atom": 0, "cohesive_energy_eV_per_atom": 2.94, "band_gap_eV": 0.0, "states_at_fermi_level_per_eV_per_atom": 0.03, "unenhanced_sommerfeld_coefficient_mJ_per_K2_per_mol_of_atoms": 0.06, "density_g_per_cm3": 6.87, "volume_Å3_per_atom": 35.54, "magnetic_order": "none", "formation_energy_with_spin_orbit_eV_per_atom": -0.461, "band_gap_with_spin_orbit_eV": 0.0, "states_at_fermi_level_with_spin_orbit_per_eV_per_atom": 0.06, "dimensions_of_bonding": 3, "is_polar": false, "nearest_neighbours_Å": {"In–In": 2.8, "In–Bi": 2.96, "Sr–Bi": 3.41}, "neighbours": {"Sr": "6 Bi at 3.41 Å [octahedron, angles 86 to 94°]", "In": "1 In at 2.80 Å and 3 Bi at 2.96 Å", "Bi": "3 In at 2.96 Å and 3 Sr at 3.41 Å"}, "lowest_mixture_of_other_formulas": [{"formula": "Sr5In2Bi6", "space_group": "Pbam", "share_of_atoms": 0.52, "formation_energy_eV_per_atom": -0.859, "structure_is_from": "the Materials Project"}, {"formula": "InBi", "space_group": "F-43m", "share_of_atoms": 0.32, "formation_energy_eV_per_atom": -0.04, "structure_is_from": "the Materials Project"}, {"formula": "In", "share_of_atoms": 0.16}], "energy_above_that_mixture_meV_per_atom": -15}, "structure": {"cell": {"a": 4.643, "c": 19.035}, "sites": [["Sr", "2a", 0, 0, 0], ["In", "4f", "1/3", "2/3", 0.1766], ["Bi", "4f", "1/3", "2/3", 0.6107]], "relaxed_in": "r²SCAN+rVV10", "before_relaxation": {"source": "a calculated one, made by putting other elements into a structure from the Materials Project or the Crystallography Open Database and relaxing it with the learned potential PET-OMat", "space_group": "P6_3/mmc", "cell": {"a": 4.783, "c": 19.02}, "sites": [["Sr", "2a", 0, 0, 0], ["In", "4f", "1/3", "2/3", 0.1746], ["Bi", "4f", "1/3", "2/3", 0.6105]]}}, "notes_on_the_results": {"notes": ["The states at the Fermi level are averaged over about 0.1 eV. Its bands overlap so little that this average may be what gives it most of them, so they and the Sommerfeld coefficient are only rough.", "The InBi in the mixture lies 13 meV per atom below a measured form, which is in space group P4/nmm (COD 9008957).", "The relaxed crystal is itself among the listed phases, one built by analogy with a form of SrIn₂As₂.", "No moments survive from a start with parallel spins.", "It has no gap, as the valence and conduction bands overlap, by at least 0.20 eV.", "With spin–orbit coupling it has no gap, as the valence and conduction bands overlap by at least 0.27 eV. Without it there is none, as they overlap by at least 0.20 eV. The two overlaps come from different k-points, so a change in them needn't all be the coupling's.", "Its bands, in r²SCAN+rVV10, touch or overlap only slightly, and that functional can close a real gap."], "on_the_method": {"known_error": "On compounds with a large volume per atom in our tests, it missed measured formation enthalpies by 0.06 eV per atom and volumes by 1.7% on average. Its competing phases and elements may have used any of our builds. Put on one zero, their energies agreed within 0.13 meV per atom in nine of ten, but about one magnetic run in fifty ended in another state."}}, "run_times": {"relaxation_and_ground_state": ["Our DFT code, r²SCAN+rVV10 single point, 3 runs (10 atoms): from 10 s (54 k-points, light settings) to 28 s (50 k-points, spin-polarised) on 4 vCPUs (Intel Xeon), summing to 54 s.", "Our DFT code, r²SCAN+rVV10 relaxation, 3 runs (10 atoms): from 6 s (128 k-points, 5 steps) to 17 s (363 k-points, 3 steps) on 16 vCPUs, summing to 38 s.", "Our DFT code, r²SCAN+rVV10 single point with band energies, 2 runs (10 atoms, 162 k-points): 20 s (bands at 78 k-points) and 38 s (bands at 217 k-points) on 16 vCPUs (Intel Xeon).", "Our DFT code, r²SCAN+rVV10 single point with band energies, 2 runs (10 atoms, 162 k-points): 22 s (bands at 10 k-points) and 31 s (bands at 22 k-points) on 4 vCPUs (Intel Xeon).", "Our DFT code, r²SCAN+rVV10 single point with density of states (10 atoms, 98 k-points, 784-point k-mesh for the density of states): 20 s on 16 vCPUs (Intel Xeon).", "Our DFT code, r²SCAN+rVV10+SOC single point with density of states (10 atoms, 98 k-points, 784-point k-mesh for the density of states): 78 s on 16 vCPUs (AMD EPYC).", "Our DFT code, r²SCAN+rVV10+SOC single point with band energies (10 atoms, 98 k-points, bands at 9 k-points): 16 s on 16 vCPUs (Intel Xeon).", "Together these used 63 vCPU-minutes."]}}